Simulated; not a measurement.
{"property": "XPS core-level shifts at a defect", "host": "α-Al₂O₃", "formula": "Al2O3", "space_group": "R-3c", "defect": "Pt on a site of Al", "symbol": "Pt_Al(+1)", "charge": 1, "series": ["Core-level shifts of the host's atoms around a guest on a site of Al in α-Al₂O₃"], "method": "Every value is calculated by DFT, and not measured, in the plane-wave PAW program VASP 6.6.1. The cell has 190 sites, on a lattice from r²SCAN in our DFT code, with one mean-value k-point, a cutoff of 410 eV and the PAW files Al_GW, O and Pt. The start is the lowest state of this charge in an earlier search of many sites, shapes and spins, in r²SCAN and HSE06. Its relaxation is in the meta-GGA r²SCAN, as a closed shell. That state's bonds, charges and core levels are used to choose at most three atoms, within 5.5 Å of the defect. On that structure, r²SCAN, the screened hybrid HSE06 and the GGA PBEsol give each one's binding energy as the difference of two total energies (ΔSCF), without and with a whole core hole. Its electron leaves the cell, the valence electrons relax, and the atoms and the other core electrons are held. The hole has no spin, and there is no spin–orbit coupling. Such an energy holds a constant of the PAW file, so only its shift is given, from a reference in the same supercell. Our own code aligns each cell with the perfect one by its far atoms' core levels, and takes out the potential of a charged defect's images, as Kumagai and Oba's point charges (Phys. Rev. B 89, 195205) in the crystal's calculated static permittivity. Bader charges are from critic2, with the smooth valence density summed in the whole density's basins, so they can differ from all-electron ones. The warm-ups start from neutral atoms' density, which in a charged cell draws a harmless warning from VASP's mixer (BRMIX).", "definitions": "A positive shift is to a higher binding energy. It's that between two peaks of one sample, with one Fermi level, in the limit of few defects. A defect that moves the Fermi level also moves all the peaks together, which isn't counted. A charged defect's own potential is counted, with no screening by free carriers or by a nearby defect of the other sign. The initial-state part is from the Kohn–Sham core level in the ground state, and the screening part is the rest, which is negative where the electrons screen the hole better than at the reference. The final state is the one that an SCF with a closed shell reached, and there are no satellites, widths or intensities. Few atoms lie beside a dilute defect, so a shift doesn't show that its peak could be seen. A small v is a vacancy.", "lab_check": "This method missed its lab check, whose mark was a mean miss of 25%. On 36 shifts of a host's atom with one or two known bonds changed, r²SCAN's mean miss was 0.63 eV, or 56% of the measured shifts' mean size (59% in HSE06 and 52% in PBEsol). Of the 34 that were measured at 0.3 eV or more, it gave 33 the right sign and 1 almost no shift, but it gave the smaller shift of Si–H in silicon the wrong sign. All are lines of O, C, Si, Ge or As, so no metal's line was checked, and none was measured at a lone defect in a bulk crystal. They are of the same bond at a surface, at an interface or in a film, where its strain, screening and charge differ. Our shift was too large in 13 of the 14 where our defect was charged (mostly O–H), and too small in 15 of the 22 where it was neutral. On 6 shifts between two forms of a guest, mostly in heavily doped or implanted samples, r²SCAN's mean miss was 2.55 eV (89%), with every sign right. Most of that miss is from two shifts in SiO₂ between forms of opposite charge, which it made about 2.5 times too large.", "known_error": "In our tests in r²SCAN, a cell about twice as large moved 35 shifts at 16 charged defects by a mean 0.02 eV (1.5% of their mean size) and at most 0.08, and 12 shifts at 6 neutral ones by a mean 0.04 eV (6%) and at most 0.15, at a deep defect in silicon. A cutoff of 600 eV with harder PAW files for the light elements moved 20 shifts by a mean 0.01 eV (0.7%). Like atoms' core levels in the perfect cells differ by up to 0.04 eV, and mostly by under 0.01, so a shift of under 0.1 eV means little. Searching 47 defects again, with three times the random moves, found a state that was over 0.1 eV lower at 5 of their 154 stable charges (3%), all in oxides.", "notes": ["Pt's own line isn't given, as this defect is the reference for Pt's other forms in this crystal.", "In our tests on a few gas molecules, the frozen core of this PAW file for Al put two Al 2p shifts a mean 0.15 eV (12%) off all-electron ΔSCF's in PySCF."], "lines": [{"line": "O 1s", "atom": "O7", "which": "the O whose bonds the defect changes most, or one of several such, which is on or near a site of its own, 2.0 Å from the nearest part of the defect", "neighbours_in_r²SCAN": "3 Al at 1.89 to 2.06 Å and 1 Pt at 2.00 Å", "Bader_charge_in_r²SCAN_e": -1.39, "against": "the line of O in the perfect crystal", "shift_eV": {"r²SCAN": 0.94, "HSE06": 1.02, "PBEsol": 0.95}, "agreement_between_methods": "The three methods agree on the sign. They span 0.08 eV, or 8% of their mean size.", "parts_in_r²SCAN_eV": {"initial_state": 1.62, "screening": -0.68}, "alignment_and_images_included_in_r²SCAN_eV": 0.4, "reference_sites_in_r²SCAN": [{"neighbours": "4 Al at 1.86 to 1.97 Å", "Bader_charge_e": -1.67}]}, {"line": "Al 2p", "atom": "Al8", "which": "of the Al at and around the defect, the one with the largest initial-state shift, which is on or near a site of its own, 2.7 Å from the nearest part of the defect", "neighbours_in_r²SCAN": "6 O at 1.82 to 2.06 Å", "Bader_charge_in_r²SCAN_e": 2.51, "against": "the line of Al in the perfect crystal", "shift_eV": {"r²SCAN": 0.77, "HSE06": 0.8, "PBEsol": 0.74}, "agreement_between_methods": "The three methods agree on the sign. They span 0.06 eV, or 8% of their mean size.", "parts_in_r²SCAN_eV": {"initial_state": 0.82, "screening": -0.05}, "alignment_and_images_included_in_r²SCAN_eV": 0.39, "reference_sites_in_r²SCAN": [{"neighbours": "6 O at 1.86 to 1.97 Å", "Bader_charge_e": 2.51}]}], "structure_in_r²SCAN": {"shape": "One Pt lies on a 6-fold site of Al, with 6 O at 1.99 to 2.00 Å.", "largest_force_eV_per_Å": 0.02, "nearest_and_most_shifted_atoms": {"columns": "atom, x, y and z (Å from the defect's middle), Bader charge (e), and initial-state shift (eV; Al 2p and O 1s) from its own site in the perfect crystal, or for one of the defect's own atoms from its reference", "rows": ["Pt1 0.000 0.000 0.000 +1.49 –", "O2 -0.968 -1.467 0.943 -1.39 +1.26", "O3 1.755 -0.105 0.943 -1.39 +1.26", "O4 -0.786 1.572 0.943 -1.39 +1.26", "O5 -1.520 -0.036 -1.304 -1.39 +1.62", "O6 0.729 1.335 -1.304 -1.39 +1.62", "O7 0.792 -1.298 -1.305 -1.39 +1.62", "Al8 0.000 0.000 -2.699 +2.51 +0.82", "Al9 -2.441 -1.421 -0.394 +2.51 +0.47", "Al10 -0.010 2.824 -0.394 +2.51 +0.47", "Al11 2.451 -1.403 -0.394 +2.51 +0.47", "O12 -3.103 -0.119 0.911 -1.67 +0.40", "O13 1.448 2.747 0.911 -1.67 +0.40", "O14 1.655 -2.628 0.911 -1.67 +0.40", "Al15 0.021 -2.788 1.785 +2.51 +0.30", "Al16 -2.424 1.376 1.786 +2.51 +0.30"]}, "primitive_cell_Å": ["-4.7596 0.0000 0.0000", "2.3798 -4.1219 0.0000", "-2.3798 1.3740 4.3321"], "supercell_matrix": [[-2, -3, -1], [0, 2, -1], [3, 0, -1]], "nearest_image_Å": 12.7}, "run_times": ["r²SCAN relaxation in VASP, with core levels and a triplet's single point (190 atoms): 838 s on 16 vCPUs (AMD EPYC).", "r²SCAN relaxation of the perfect cell in VASP, with core levels and Bader charges (190 atoms): 284 s on 16 vCPUs (AMD EPYC).", "r²SCAN single point in VASP, and its Bader charges in critic2, 2 runs (190 atoms): 226 to 271 s each on 16 vCPUs (AMD EPYC).", "r²SCAN single points without a core hole and with each, in VASP, from a semilocal warm-up, 3 runs (190 atoms): 305 to 781 s each on 16 vCPUs (AMD EPYC).", "HSE06 single point without a core hole, in VASP, from a semilocal warm-up, 2 runs (190 atoms): 979 to 1,492 s each on 16 vCPUs (AMD EPYC).", "HSE06 single point with a core hole, in VASP, from a semilocal warm-up, 4 runs (190 atoms): 798 to 1,133 s each on 16 vCPUs (AMD EPYC, Intel Xeon).", "PBEsol single points without a core hole and with each, in VASP, from a semilocal warm-up, 3 runs (190 atoms): 177 to 327 s each on 16 vCPUs (AMD EPYC).", "PBEsol single point without a core hole, in VASP, from a semilocal warm-up (190 atoms): 63 s on 16 vCPUs (Intel Xeon)."]}